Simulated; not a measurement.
{"formula": "Li4TaNb3O12", "space_group": "R3", "property": "Seebeck coefficient against doping and temperature", "of": {"carriers": "electrons"}, "method": {"name": "Boltzmann equation at a constant relaxation time, on HSE06's bands with spin–orbit coupling, as our own script fitted them to its levels and r²SCAN's", "program": "The DFT code and BoltzTraP2 26.3.1", "known_error": "In our only tests with gaps over 1 eV in r²SCAN, on three oxides and TiCoSb, whose gaps reach 2.2 eV, it fell short of all 14 measured coefficients, typically by a third. Our checks add no k-points between the lines that a note describes, so a value can occasionally be off by several times what they show, above all where many bands cross near an edge, as in a supercell."}, "notes": ["Each mass is that of one parabolic band with as many electrons and the same conductivity or Seebeck coefficient.", "The values without an axis are for grains of all orientations side by side.", "While one sign of carrier conducts, the coefficient depends on how the relaxation time changes with energy, and not on its length. The second set of values has scattering in proportion to the density of states, which in doped crystals missed measurements by more, nearly always falling short, and sometimes had the wrong sign.", "Doping only moves the Fermi level in the static crystal's bands, which is crude at 10²¹ per cm³. Phonon drag and polarons are left out, and whether the crystal can be so doped or so heated isn't calculated.", "The remaining notes are on the crystal's structure and ground state.", "In a wide-gap oxide of Ti, V, Nb, Ta, Mo or W, the gap in r²SCAN is typically 0 to 15% below the measured edge of absorption, by our tests."], "caution": "Some of these results are doubtful; see the notes after them.", "structure": {"cell": {"a": 5.137, "c": 27.725}, "sites": [["Li", "3a", 0, 0, 0], ["Li", "3a", 0, 0, 0.248], ["Li", "3a", 0, 0, 0.4984], ["Li", "3a", 0, 0, 0.7486], ["Ta", "3a", 0, 0, 0.3573], ["Nb", "3a", 0, 0, 0.1076], ["Nb", "3a", 0, 0, 0.6077], ["Nb", "3a", 0, 0, 0.8577], ["O", "9b", 0.0099, 0.3783, 0.4732], ["O", "9b", 0.0105, 0.6318, 0.723], ["O", "9b", 0.0101, 0.6316, 0.2232], ["O", "9b", 0.0108, 0.3799, 0.9732]], "relaxed_in": "r²SCAN", "starting_structure": "an ordered model of a disordered alloy, made by putting other elements into a structure from the Materials Project or the Crystallography Open Database and relaxing it with the learned potential PET-OMat"}, "values": {"net_doping_per_cm3": [1e+18, 1e+19, 1e+20, 1e+21], "seebeck_coefficient_microvolt_per_K": {"300 K": [-712, -514, -319, -142], "600 K": [-794, -596, -398, -205], "900 K": [-829, -630, -432, -234]}, "seebeck_coefficient_with_scattering_by_density_of_states_microvolt_per_K": {"300 K": [-653, -455, -260, -90], "600 K": [-751, -552, -355, -169], "900 K": [-801, -602, -404, -211]}, "seebeck_coefficient_by_axis_microvolt_per_K": {"a": {"300 K": [-707, -508, -312, -135], "600 K": [-789, -591, -393, -200], "900 K": [-827, -629, -431, -234]}, "c": {"300 K": [-719, -521, -325, -150], "600 K": [-800, -602, -404, -209], "900 K": [-830, -632, -433, -235]}}, "conductivity_over_relaxation_time_1e18_per_ohm_m_s": {"300 K": [0.015, 0.15, 1.4, 12], "600 K": [0.011, 0.11, 1.1, 9.8], "900 K": [0.0085, 0.085, 0.85, 8.0]}, "conductivity_over_relaxation_time_by_axis_1e18_per_ohm_m_s": {"a": {"300 K": [0.012, 0.12, 1.1, 9.5], "600 K": [0.008, 0.08, 0.79, 7.2], "900 K": [0.0063, 0.063, 0.63, 5.9]}, "c": {"300 K": [0.021, 0.21, 2.0, 18], "600 K": [0.016, 0.16, 1.6, 15], "900 K": [0.013, 0.13, 1.3, 12]}}, "fermi_level_above_the_conduction_band_bottom_eV": {"300 K": [-0.15, -0.09, -0.03, 0.04], "600 K": [-0.37, -0.25, -0.13, 0.0], "900 K": [-0.6, -0.42, -0.24, -0.05]}, "conductivity_mass_in_electron_masses": {"300 K": [1.9, 1.9, 2.0, 2.3], "600 K": [2.6, 2.6, 2.7, 2.9], "900 K": [3.3, 3.3, 3.3, 3.5]}, "seebeck_mass_in_electron_masses": {"300 K": [5.5, 5.5, 5.5, 5.7], "600 K": [5.1, 5.1, 5.1, 5.0], "900 K": [4.5, 4.5, 4.5, 4.3]}, "highest_power_factor_over_relaxation_time_1e10_W_per_m_K2_s": {"300 K": 25, "600 K": 41, "900 K": 44}, "doping_at_that_power_factor_per_cm3": {"300 K": 8e+20, "600 K": 1e+21, "900 K": 1e+21}, "seebeck_coefficient_at_that_power_factor_microvolt_per_K": {"300 K": -155, "600 K": -205, "900 K": -234}, "gap_of_these_bands_eV": 4.99}, "ground_state": {"method": "r²SCAN", "program": "dft", "energy_above_hull_meV_per_atom": 1, "magnetic_order": "none"}, "notes_on_the_results": {"notes": ["The bands are r²SCAN's, corrected by a fit to HSE06's own levels at 35 k-points. Near the edges the fit misses a point that is left out of it by about 3 meV, on average.", "The bands have a gap of 4.99 eV, against a gap of 3.96 eV in r²SCAN with spin–orbit coupling.", "Within 0.3 eV of their bottom, the conduction bands have minima at a point near k = (0.21, 0.36, 1.14) (2 valleys, with one spin), at a point near k = (0.12, 0.02, 0.31) (one valley, with one spin, 0.01 eV higher), at a point near k = (0.25, 0.26, 1.49) (6 valleys, with one spin, 0.04 eV higher), at Γ (one valley, with one spin, 0.05 eV higher) and further off at other points. Here k is in the reciprocal axes of the conventional cell. Valleys with a barrier of under 15 meV between them count as one. Where the coupling parts the spins, a valley that is named for a point may lie beside it. Where two bands cross, the interpolation can make the crossing look like a valley.", "The sums count the calculated bands' states within 1.2 eV of the band edges, with BoltzTraP2's limit on the Fermi function's argument (fd._FD_XMAX) set to 60. For the second set, our script finds the mean squared velocity at each energy in bins of 0.005 meV, on up to eight randomly shifted k-meshes.", "BoltzTraP2 interpolated the bands from 1,298 k-points that symmetry leaves distinct, and misses further points near the edges by about 1 meV. The crystal's lattice planes lie up to 9.2 Å apart, so each k-point near a band edge was put on a line of 16 across the zone, at right angles to those planes. As a check, the sums were repeated with lines of half as many, and with a Fourier series that is smoother from one line to the next, each time with other random shifts. That changes the given tables of Seebeck coefficients and conductivities by 1% or less, with a coefficient's size taken as at least 86 μV/K and at most 500.", "The highest power factor is sought among the dopings of 10¹⁷ to 10²¹ per cm³ that give the coefficient the carriers' own sign, and leave the Fermi level within 0.5 eV of the gap. At 600 and 900 K it is still rising at one of those limits."]}, "run_times": {"this_property": ["r²SCAN+SOC single point with band energies, 17 runs (20 atoms, 49 k-points): from 11 s (bands at 5 k-points) to 9.4 min (bands at 96 k-points) on 16 vCPUs, summing to 36 min.", "Gaussian-process model of a hybrid's correction to the bands, 3 runs: 3 s each on 4 vCPUs (AMD EPYC), summing to 9 s.", "HSE06+SOC single point with band energies, 2 runs (20 atoms, 25 k-points, light settings): 3.3 min (bands at 12 k-points) and 3.9 min (bands at 18 k-points) on 16 vCPUs (AMD EPYC).", "BoltzTraP2, band interpolation and Boltzmann transport, 3 runs (20 atoms, 40 bands): from 74 s (650 irreducible k-points) to 82 s (1,298 irreducible k-points) on 4 vCPUs (AMD EPYC), summing to 3.9 min.", "BoltzTraP2, band interpolation and search for valleys (20 atoms, 40 bands, 247 irreducible k-points): 6 s on 4 vCPUs (AMD EPYC).", "Together these used 12 vCPU-hours."]}}